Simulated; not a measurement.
{"formula": "Cu2SiSe3", "space_group": "Cc", "property": "spin–orbit splittings at the band edges", "method": {"name": "r²SCAN with spin–orbit coupling", "program": "dft", "known_error": "In our tests on 11 semiconductors with no atom heavier than tellurium, r²SCAN's split-off energies were typically 5% under the measured ones (in Carrier and Wei, arXiv:cond-mat/0403409), while its gaps are usually too narrow, and its spin splittings have had only one test against measurement (Sakano et al., arXiv:1205.3005)."}, "notes": ["The bands, and so the gap, were made self-consistent with spin–orbit coupling, with no atom moved.", "The remaining notes are on the crystal's structure and ground state.", "r²SCAN puts Cu's and Ag's filled d levels too high, so such a compound's gap is typically 0.6 to 1.1 eV too narrow, and can close."], "caution": "Some of these results are doubtful; see the notes after them.", "structure": {"cell": {"a": 6.676, "b": 11.729, "c": 6.681, "beta": 108.48}, "sites": [["Cu", "4a", 0, 0.0869, 0], ["Cu", "4a", 0.0093, 0.2549, 0.5022], ["Si", "4a", 0.0264, 0.4152, 0.0232], ["Se", "4a", 0.383, 0.4153, 0.1219], ["Se", "4a", 0.3877, 0.0786, 0.1438], ["Se", "4a", 0.388, 0.2417, 0.6259]], "relaxed_in": "r²SCAN", "starting_structure": "a calculated one from the Materials Project"}, "values": {"r²SCAN_gap_without_the_coupling_eV": 0.68, "r²SCAN_gap_with_the_coupling_eV": 0.66, "valence_top_at": "Γ", "conduction_bottom_at": "Γ", "valence_split_off_energy_eV": 0.11, "valence_spin_splitting_meV": 4, "valence_spin_splitting_coefficient_α_eV_Å": 0.21, "conduction_spin_splitting_meV": 1, "conduction_spin_splitting_coefficient_α_eV_Å": 0.15}, "ground_state": {"method": "r²SCAN", "program": "dft", "energy_above_hull_meV_per_atom": 19, "magnetic_order": "none"}, "notes_on_the_results": {"notes": ["r²SCAN's gap with the coupling, 0.66 eV, is well under HSE06's with spin–orbit coupling, 1.38, which can make the spin splittings many times too large.", "Without the coupling, the valence edge at Γ has three levels within 160 meV. With it, the second pair of levels there lies 109 meV lower than the first, and the third 208 meV lower. That fits one threefold level which the crystal field has split, with a split-off energy of 109 meV, though the levels' orbitals weren't examined.", "Without the coupling, the conduction edge isn't a threefold level that lies clear of the other bands, so it gets no split-off energy.", "Spins at the valence edge: the band's two branches lie 4.4 meV apart. The edge lies 0.014 Å⁻¹ from Γ, where time reversal makes them meet, and 1.2 meV higher than the band there. Near Γ they part by 2αk, with a linear coefficient α of 0.21 eV Å roughly along [2 0 3] and next to nothing across it. The spins keep mostly to one axis, along [0 1 0]. Their component along it makes up 97% of their squared length, with each direction of k weighted by its splitting squared.", "Spins at the conduction edge: the band's two branches lie within 1 meV of each other. Near Γ they part by 2αk, with a linear coefficient α of 0.15 eV Å roughly along [3 0 2] and next to nothing across it. The spins keep mostly to one axis, along [0 1 0]. Their component along it makes up 92% of their squared length, with each direction of k weighted by its splitting squared."]}, "run_times": {"this_property": ["r²SCAN+SOC single point with band energies (12 atoms, 4×4×4 k-mesh, with a search for the band edges): 5.9 min on 16 vCPUs (AMD EPYC)."]}}